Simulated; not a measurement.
{"formula": "Mn", "space_group": "Im-3m", "property": "altermagnetism and spin splitting", "method": {"name": "r²SCAN", "program": "dft", "known_error": "Its classing of a given order agreed with a second analysis for all 137 antiferromagnets in our tests, so it is as sure as the calculated order and structure."}, "notes": ["These values belong to the calculated collinear order, which may well not be the real one, and another order would have others.", "In the calculated order, spins are opposed in all of the Mn–Mn pairs at 2.69 Å and in none at 3.10 Å. The real crystal's pattern can be another.", "The remaining notes are on the crystal's structure and ground state.", "r²SCAN can give a metal moments that are too large, or that the real one lacks, and can choose the wrong order.", "r²SCAN's large moments on Mn made several metals' volumes over 5% too large in our tests."], "values": {"is_altermagnet": false, "largest_spin_moment_within_a_sphere_μB": 3.83}, "measured": ["Measured on Mn (α (A12), I-43m): ordered moment 0.5 μB (for Mn, 24g1 site).", "Measured on Mn (I-43m): ordered moment 1.7 μB (for Mn)."], "structure": {"cell": {"a": 3.102}, "sites": [["Mn", "2a", 0, 0, 0]], "relaxed_in": "r²SCAN", "starting_structure": "a calculated one from the Alexandria database"}, "ground_state": {"method": "r²SCAN", "program": "dft", "energy_above_hull_meV_per_atom": 0, "magnetic_order": "antiferromagnetic"}, "notes_on_the_results": {"notes": ["It isn't an altermagnet, since a translation takes one spin's atoms to the other's, which makes the two spins' bands the same at every k-point. None of the orders that were searched is one.", "The remaining notes are on the crystal's structure and ground state.", "The crystal's relaxation began in space group Fm-3m with 1 atom in the primitive cell, and didn't keep that symmetry."]}}